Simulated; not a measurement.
{"formula": "NiMoO4", "space_group": "P2/c", "property": "a calculation that gave no result", "of": {"calculation": "a search for hops corrected by DFT", "settings": {"ion": "Ni", "by": "vacancy", "directions": 3}}, "method": {"name": "a search for hops corrected by DFT, for the crystal as relaxed in r²SCAN+U (U = 2.4 eV on Ni and 2.7 eV on Mo)", "program": "UPET 0.3.1, and the DFT code"}, "notes": ["The remaining notes are on the crystal's structure and ground state.", "In our tests on oxides of divalent Mn or Ni, the gap in r²SCAN with a U was mostly too narrow, by up to 1.8 eV.", "r²SCAN+U can choose the wrong magnetic order, or give one to a crystal that really has none."], "structure": {"cell": {"a": 4.603, "b": 5.687, "c": 4.871, "beta": 90.77}, "sites": [["Ni", "2e", 0, 0.1611, 0.25], ["Mo", "2f", 0.5, 0.6862, 0.25], ["O", "4g", 0.2425, 0.122, 0.9056], ["O", "4g", 0.2798, 0.3922, 0.4341]], "relaxed_in": "r²SCAN+U (U = 2.4 eV on Ni and 2.7 eV on Mo)", "starting_structure": "a calculated one from the Materials Project"}, "ground_state": {"method": "r²SCAN+U", "program": "dft", "energy_above_hull_meV_per_atom": 0, "magnetic_order": "antiferromagnetic"}, "notes_on_the_results": {"notes": ["No barrier is given for Ni by vacancies in all three directions, since DFT didn't settle the saddle in 10 steps from the learned potential's structure. The search ran in the learned potential PET-OMat, in a supercell of 96 atoms that repeats every 10.8 Å, with the crystal's lattice held. The vacancy is made by removing Ni²⁺, against a uniform background charge. Energies are counted from the vacancy's lowest form, and the potential's values, with the same correction for the cell's size, are in brackets. Those values and all of the potential's other figures below come from structures that the potential relaxed and DFT didn't. The hops calculated in r²SCAN+U are one of 4.56 Å in the bc plane, with its saddle at 2.14 eV (2.17); one of 4.60 Å along a, at 2.34 eV (2.26). DFT's steps broke off before they had settled the saddle at 2.34 eV, so that energy is only the last step's, and is no result. The potential's own energies, on structures that it relaxed and DFT didn't, give 2.26 eV. Taken as they stand, DFT's give a path in all three directions at 2.34 eV, which includes −0.13 eV for the cell's size, from structures that the potential relaxed and DFT didn't. That figure comes from a run that broke down, so it is no result. The path also needs 1 other kind of hop, with a lower saddle, which only the potential calculated. For such a defect a potential can be much farther from DFT than for a simple ion in a salt. In the supercell the potential has 1.92 eV for the saddle that limits its own easiest path, and on the same structures, with no atom moved, a second potential, MACE-MPA-0, has 1.91 eV."]}, "run_times": {"this_calculation": ["The learned potential PET-OMat, relaxations and nudged elastic bands for a vacancy's hops, then single points of the smaller cell in MACE-MPA-0 (95 atoms, at least 5 paths, minima and saddles relaxed again with 287 atoms): 12 min on 16 vCPUs (AMD EPYC).", "The learned potential PET-OMat, finite-difference Hessian to precondition DFT's steps, 3 runs (95 atoms): 85 to 91 s each on 4 vCPUs (AMD EPYC), summing to 4.4 min.", "r²SCAN+U single point, 16 runs (95 atoms, 1 k-point, spin-polarised, charged cell): 21 to 95 s each on 16 vCPUs (AMD EPYC), summing to 12 min.", "Together these used 6.8 vCPU-hours."]}}